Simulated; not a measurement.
{"material": "amorphous Si₈₁Mg₁₉ oxynitride with 9% N", "nominal_atomic_percent": {"Mg": 6.95, "N": 5.71, "O": 57.69, "Si": 29.65}, "how_its_cells_were_made": "The learned potential PET-MAD-S 1.6 cooled 6 melts of about 101 atoms (starting temperature 3900 to 4300 K) at 85 to 95 K/ps, with its pressure corrected to DFT's, to 45% of their starting temperature, and then to 300 K in a few ps. VASP, in r²SCAN+rVV10 without spin, then relaxed each glass's atoms and volume at 0 K. Springs kept the hot anions from pairing. So fast a quench leaves more disorder than a real glass has, and the composition may really crystallise or unmix.", "cell": "Number 5 of 6. One cell's values scatter about the glass's.", "atoms_in_the_cell": {"Mg": 7, "N": 6, "O": 58, "Si": 30}, "structure": {"method": "A learned potential's quench, last relaxed in r²SCAN+rVV10 by our DFT code.", "cubic_cell_side_angstrom": 11.019, "positions_angstrom": {"Mg": [[3.41, 10.97, 3.72], [7.64, 3.96, 2.27], [9.92, 7.42, 10.22], [10.93, 9.58, 4.72], [7.26, 1.22, 1.74], [2.68, 8.28, 3.65], [5.37, 5.94, 4.48]], "N": [[6.56, 7.33, 2.16], [0.99, 5.96, 2.21], [5.97, 10.66, 9.18], [2.29, 0.13, 1.34], [6.4, 2.03, 11.0], [4.47, 9.69, 2.31]], "O": [[8.77, 2.57, 1.64], [0.76, 7.95, 4.04], [9.94, 9.83, 10.5], [2.56, 3.41, 8.44], [6.63, 3.21, 5.98], [9.53, 5.69, 6.82], [1.71, 1.9, 10.44], [1.8, 3.25, 1.47], [2.25, 4.2, 3.81], [4.52, 4.12, 10.18], [8.29, 9.35, 8.62], [3.72, 9.75, 10.51], [3.78, 6.29, 8.81], [4.46, 7.4, 3.67], [5.47, 6.47, 10.81], [4.0, 2.24, 0.92], [7.95, 5.67, 1.16], [3.37, 9.58, 5.15], [2.67, 7.79, 6.92], [1.32, 10.58, 3.71], [10.75, 9.7, 1.91], [8.44, 1.45, 6.49], [6.03, 8.16, 8.14], [6.95, 4.86, 3.93], [3.49, 1.79, 3.61], [10.78, 3.61, 2.93], [0.67, 7.27, 10.76], [1.62, 1.1, 7.93], [6.52, 9.27, 4.0], [5.79, 4.4, 1.35], [7.23, 7.56, 5.8], [7.06, 5.74, 7.75], [3.61, 10.0, 7.85], [0.56, 4.02, 6.85], [9.43, 6.87, 3.11], [6.48, 2.03, 8.24], [8.35, 0.79, 9.6], [2.39, 8.33, 1.47], [0.05, 1.23, 1.85], [1.2, 9.91, 6.58], [4.7, 3.98, 4.5], [2.78, 5.26, 6.57], [9.61, 3.44, 5.38], [8.48, 3.65, 8.0], [3.84, 1.15, 9.26], [2.95, 5.98, 0.31], [2.76, 2.77, 5.92], [6.64, 2.37, 3.31], [0.0, 5.57, 4.71], [8.2, 10.59, 1.48], [9.09, 5.96, 9.42], [9.48, 1.4, 3.88], [8.94, 8.09, 0.9], [4.97, 6.5, 6.43], [9.04, 9.45, 5.03], [6.85, 10.03, 6.52], [10.38, 10.85, 8.19], [10.94, 1.03, 5.92]], "Si": [[8.59, 5.27, 8.1], [9.6, 1.82, 5.43], [0.01, 6.64, 3.5], [2.79, 9.37, 6.61], [5.19, 3.13, 0.29], [1.22, 4.26, 2.56], [6.29, 3.45, 4.43], [6.28, 5.98, 1.08], [10.01, 2.23, 2.55], [3.31, 9.73, 1.08], [7.52, 2.62, 7.18], [2.43, 1.86, 0.89], [3.53, 6.48, 7.25], [0.83, 10.88, 2.21], [5.48, 8.5, 2.98], [9.23, 10.53, 9.22], [2.14, 3.84, 6.95], [0.52, 0.25, 7.19], [2.44, 1.92, 9.03], [6.74, 1.19, 9.61], [6.76, 9.61, 8.09], [9.39, 9.7, 1.03], [1.69, 6.9, 0.86], [10.43, 4.72, 5.93], [7.51, 9.14, 5.29], [4.26, 10.6, 9.22], [6.41, 7.01, 7.07], [4.12, 5.69, 10.26], [8.28, 7.08, 2.0], [3.29, 3.11, 4.41]]}}, "density": {"method": "The volume that VASP's r²SCAN+rVV10 gave after the learned potential's quench.", "known_error": "It was 4% from the measured density (root mean square) in 45 oxide glasses and dense films.", "g_per_cm3": 2.51}, "thermal_conductivity": {"method": "Calculated by the harmonic theory of Allen and Feldman, in r²SCAN+rVV10 without spin, by our plane-wave PAW DFT code. That relaxed the cell's atoms again at its volume, to 0.003 eV/Å, and found its force constants by perturbation theory, at 500 eV and Γ. They were interpolated to 4×4×4 wavevectors, with the long-ranged forces of the Born charges. A mode's diffusivity sums its couplings to the others by the heat flux, and we gave that sum's delta function a Gaussian's standard deviation of 1.5 meV, which is four spacings of the lower half of the modes. The modes have Bose–Einstein statistics, and the structure is frozen at every temperature. Anharmonicity, the long free paths of sound waves, any electrons' heat and a film's interfaces are left out.", "known_error": "It usually reads low, and it failed its check on films. For about 55 bulk oxide glasses at room temperature, it gave a median 0.8 of the measured value, and 0.65 to 1.1 for eight in ten. About a quarter of those were measured as diffusivities, which we multiplied by our own heat capacities. For 19 oxide and nitride films the median was 0.8 too, but that range was 0.5 to 1.6, and it predicted the changes between one laboratory's films no better than assuming none. In–Zn and In–Ga–Zn oxides read 0.45 to 0.75, and no oxide of Hf or Zr could be checked. Other temperatures are nearly unchecked, and the cold values can be much lower still, as Si₃N₄'s was at 100 K.", "at_300_k_w_per_m_k": 1.06, "along_x_y_and_z_at_300_k_w_per_m_k": [1.13, 1.02, 1.03], "by_temperature_w_per_m_k": {"100 K": 0.501, "150 K": 0.72, "200 K": 0.872, "250 K": 0.981, "300 K": 1.06, "400 K": 1.17, "500 K": 1.24, "600 K": 1.28}}, "dielectric_response": {"method": "Perturbation theory in r²SCAN+rVV10 by our DFT code, on a shifted 2×2×2 mesh, with the ions' part from the harmonic modes at Γ. One soft mode can dominate that part in a cell.", "known_error": "These weren't themselves checked against measurements. In 356 oxide cells both constants were a median 2% above those of a method in VASP, whose static constant erred by about 25% against measured oxides. That one was 1.6 to 1.8 times too high for five of nine films with much La or Zr, and only 0.4 to 0.6 of the four highest measured constants, those of Nb₂O₅, SrTa₂O₆, LaLuO₃ and a bismuth borate.", "electronic_dielectric_constant": 2.46, "static_dielectric_constant": 5.31, "mean_born_charges_e": {"Mg": 2.01, "N": -2.03, "O": -1.7, "Si": 3.21}}, "run_times": ["r²SCAN+rVV10 relaxation, perturbation theory with a field and Allen–Feldman sums in our DFT code (101 atoms): 455 s on 16 vCPUs (AMD EPYC)."]}